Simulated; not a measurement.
{"formula": "Li2CdSn", "space_group": "F-43m", "property": "optical response and colour of a metal", "method": {"name": "r²SCAN", "program": "dft", "known_error": "In our tests on 21 metals, its reflectance near 633 nm missed the measured one by 4 percentage points in the median, but by 19 to 28 in copper, TiN and AuAl₂, and in an earlier test by 38 in VN."}, "notes": ["The spectrum is that of independent particles, without local fields or spin–orbit coupling. The free electrons' damping isn't calculated, but taken as 0.1 eV. The transitions between bands are smeared by 0.1 eV, and their lifetimes, which would smooth peaks and dips, are left out.", "A reflectance is a flat surface's at normal incidence, and the colour is that of its mirror reflection in daylight. They and ε are means over polarisations. The film is free-standing and has that mean ε, and the sunlight is AM1.5G. The sphere is far smaller than the wavelength, and a value for a range is a mean over photon energy."], "caution": "Some of these results are doubtful; see the notes after them.", "structure": {"cell": {"a": 6.768}, "sites": [["Li", "4a", 0, 0, 0], ["Li", "4c", 0.25, 0.25, 0.25], ["Cd", "4b", 0.5, 0.5, 0.5], ["Sn", "4d", 0.75, 0.75, 0.75]], "relaxed_in": "r²SCAN", "starting_structure": "a calculated one from the Materials Cloud three-dimensional crystals database, as copied in the data set Massive Atomic Diversity"}, "values": {"unscreened_plasma_energy_of_free_electrons_eV": null, "lowest_plasmon_eV": null, "interband_onset_eV": null, "reflectance_percent": {"450 nm": 60, "550 nm": 52, "633 nm": 51, "650 nm": 52}, "permittivity_at_633_nm": {"ε1": 14, "ε2": 24}, "interband_ε2": {"0.5 eV": 0.96, "0.75 eV": 2.1, "1 eV": 17, "1.25 eV": 26, "1.5 eV": 28, "2 eV": 23, "3 eV": 32, "5 eV": 3.4}, "colour_CIELAB": {"L*": 78, "a*": 0, "b*": -6, "C*": 6}, "sunlight_absorbed_by_an_opaque_piece_percent": 45, "daylight_through_a_10_nm_film_percent": 16, "absorption_of_a_small_sphere_in_water_um2_per_um3": {"400 to 700 nm": 7.3, "700 to 1350 nm": 2.5}, "mean_interband_ε2_from_800_to_2500_nm": 15}, "ground_state": {"method": "r²SCAN", "program": "dft", "energy_above_hull_meV_per_atom": 0, "magnetic_order": "none"}, "notes_on_the_results": {"notes": ["In this method it is a semimetal, whose few free carriers depend on how the Fermi level is smeared. Their plasma energy comes out about 0.9 eV, which is too rough to count as a value, and the plasmon gets none either.", "Up to 8 eV, the mean ε₂ of the transitions between bands has local peaks of 29 at 1.4 eV and 33 at 2.8 eV. It is already over 1 at 0.3 eV, the lowest energy that is looked at, so no onset is given. But it falls under 1 higher up. Counting only energies below 5 eV, it stays there longest from 0.33 eV, and that stretch ends at 0.67 eV.", "The absorption of a small sphere of it in water has no strong, clear peak between 0.5 and 5 eV, but rises to 85 μm² per μm³ by 5 eV. The sphere's plasmon needs ε₁ near −3.5 and a small ε₂.", "The remaining notes are on the crystal's structure and ground state.", "Learned potentials relaxed some other structures of this formula and put them higher, and DFT didn't calculate them, so one may still be lower.", "The ground state's bands, in r²SCAN, touch or overlap only slightly, and that functional can close a real gap."]}, "run_times": {"this_property": ["r²SCAN single point with independent-particle optics (4 atoms, 9×9×9 k-mesh, 24 empty bands): 19 s on 4 vCPUs (AMD EPYC)."]}}